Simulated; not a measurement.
{"formula": "KLaPdO3", "space_group": "C2/m", "property": "dielectric response", "method": {"name": "r²SCAN perturbation theory, at 0 K", "program": "dft", "known_error": "In our tests against measurements, in r²SCAN, electronic permittivities over 5, in transition metals' compounds, were typically 16% too high (12 crystals), and static ones under 20 in those compounds were 13% off (10, mostly measured at room temperature)."}, "notes": ["In our tests on crystals that have gaps under 1.5 eV and no Pb or Bi, the electronic permittivity was up to 40% off.", "The indices and the reflectance, at normal incidence, hold well below the gap and above the vibrations, and the polarisability is by Clausius and Mossotti's relation. A single permittivity is a mean over directions, and the single index and the reflectance follow from the mean electronic permittivity. The principal indices are listed lowest first, and the birefringence is their spread.", "Tensors have x along a and y in the plane of a and b, and a Born tensor is that of the atom at its site's listed position, with a row for each direction of the field. An element's sites are numbered in the structure's order.", "The listed frequencies are harmonic, at Γ and transverse, with each degenerate set given once. Stability away from Γ wasn't calculated."], "caution": "Some of these results are doubtful; see the notes after them.", "structure": {"cell": {"a": 13.437, "b": 3.987, "c": 7.455, "beta": 105.69}, "sites": [["K", "4i", 0.1415, 0, 0.0654], ["La", "4i", 0.1504, 0, 0.5843], ["Pd", "4i", 0.4935, 0, 0.728], ["O", "4i", 0.0069, 0, 0.3028], ["O", "4i", 0.3338, 0, 0.6375], ["O", "4i", 0.3492, 0, 0.2132]], "relaxed_in": "r²SCAN", "starting_structure": "a measured one from the Crystallography Open Database"}, "values": {"static_permittivity": 13.7, "electronic_permittivity": 5.15, "ionic_permittivity": 8.55, "refractive_index": 2.27, "principal_refractive_indices": [1.976, 2.283, 2.515], "birefringence": 0.539, "reflectance_below_the_gap": 0.151, "electronic_polarisability_Å3_per_formula_unit": 13.3, "static_permittivity_tensor": [[14.7, 0, -0.42], [0, 17.3, 0], [-0.42, 0, 9.11]], "electronic_permittivity_tensor": [[5.2, 0, 0.14], [0, 6.33, 0], [0.14, 0, 3.92]], "born_charges_e": [{"site": "K", "mean": 1.27, "tensor": [[1.19, 0, 0.06], [0, 1.08, 0], [0, 0, 1.55]]}, {"site": "La", "mean": 4.02, "tensor": [[4.88, 0, -0.27], [0, 4.19, 0], [0.08, 0, 3.0]]}, {"site": "Pd", "mean": 1.48, "tensor": [[2.07, 0, 0.69], [0, 2.71, 0], [0.58, 0, -0.34]]}, {"site": "O1", "mean": -2.28, "tensor": [[-1.59, 0, -0.1], [0, -4.08, 0], [-0.09, 0, -1.16]]}, {"site": "O2", "mean": -2.35, "tensor": [[-3.88, 0, -0.35], [0, -1.77, 0], [-0.33, 0, -1.39]]}, {"site": "O3", "mean": -2.15, "tensor": [[-2.67, 0, -0.03], [0, -2.13, 0], [-0.23, 0, -1.66]]}], "infrared_active_frequencies_cm-1": [97, 124, 128, 136, 169, 179, 255, 280, 284, 309, 311, 349, 453, 522, 607], "permittivity_that_each_adds": [0.01, 0.03, 2.48, 1.01, 1.07, 0.33, 0.32, 0.06, 0.39, 0.53, 0.57, 0.28, 0.86, 0.08, 0.53], "other_optical_frequencies_cm-1": [87, 93, 100, 103, 113, 130, 147, 171, 188, 216, 255, 263, 328, 340, 362, 475, 527, 601], "highest_polar_longitudinal_frequency_cm-1": 689}, "ground_state": {"method": "r²SCAN", "program": "dft", "energy_above_hull_meV_per_atom": 0, "magnetic_order": "none"}, "notes_on_the_results": {"notes": ["The k-mesh may be coarse for the vibrations. It wasn't refined further, since a small error in their forces would change the static permittivity by under 4%.", "The least direct gap is only 1.17 eV in r²SCAN, whose gaps are usually too narrow, so the electronic permittivity and the figures that grow with it may be too large. In our tests r²SCAN's ε∞ was 7% above measurement in GaAs, but 29% in Cu₂O, whose band edge has d states.", "Of the 8.55 that the ions add to the mean permittivity, 2.48 comes from the vibration at 128 cm⁻¹ (kinetic energy 44% Pd, 32% La, 13% K and 11% O), 1.07 from that at 169 cm⁻¹ (35% Pd, 32% K and 26% La) and 1.01 from that at 136 cm⁻¹ (53% Pd, 30% K and 15% La). The polar vibrations' mean frequency, weighted by what each adds and taken over inverse squares, is 174 cm⁻¹.", "The lowest optical vibration's kinetic energy is 53% La, 24% K and 17% Pd, and the highest one's 86% O and 14% Pd.", "The structure's symmetry forbids piezoelectricity.", "The remaining notes are on the crystal's structure and ground state.", "In our tests on compounds of Rh, Ir, Pd, Pt or Au with oxygen or a halogen, so narrow a gap in r²SCAN was typically 45 to 65% narrower than HSE06's, which may itself be too wide."]}, "run_times": {"this_property": ["r²SCAN DFPT Γ-point phonons, permittivity and Born charges with their ground state (12 atoms, 128 k-points, further k-points of its own for the field's response): 4.6 min on 16 vCPUs (Intel Xeon)."]}}